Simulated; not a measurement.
{"property": "binding energies and charge levels of a defect pair", "host": "rutile GeO₂", "formula": "GeO2", "space_group": "P4_2/mnm", "defect": "Al on a site of Ge next to Ga on a site of Ge", "symbol": "Al_Ge–Ga_Ge", "method": "The defects' values and the gaps are calculated by DFT, and not measured. The main ones are the hybrid HSE06's, with PBE0's and r²SCAN's beside them where those were obtained. The program is the DFT code, a plane-wave PAW code, at 420 eV, with one mean-value k-point in each supercell. In every functional the cell is held at r²SCAN's lattice, and the host's sites and the distances between them are r²SCAN's. At each charge r²SCAN relaxed many starts in the small cell (sites, bonds made or broken, spins and random moves), and the best of those in the main cell. HSE06 then relaxed the best few at the charges that might be stable, with further starts where a carrier might settle on one atom. PBE0, whose gap is wider, relaxed HSE06's lowest states again. Charged cells have Kumagai and Oba's correction (Phys. Rev. B 89, 195205), by our own code, with the static permittivity. Band edges are the perfect crystal's in the same functional, a hybrid's from a coarse mesh plus r²SCAN's change to a fine one, and they aren't shifted to the measured gap. As a check of the size, r²SCAN's lowest structures were relaxed again in the large cell. There is no spin–orbit coupling, dispersion term or vibrational energy. Each run's spin is collinear and fixed. Open shells with no net spin were tried only on dangling bonds in a covalent crystal, or where some moments had turned over by themselves. Holes on separate anions were mostly tried only with parallel spins, so their net spin is undecided.", "known_error": "Against 60 measured levels of pairs, most of them in Si and none a deep one in an oxide, this method's HSE06 missed by 0.09 eV on average and by at most 0.42, so close levels or spins may be in the wrong order, and 14 of the 60 came out metastable or at or beyond a band's edge. Against 18 measured binding energies HSE06 missed by 0.21 eV on average and by at most 0.74, nearly always binding too strongly. Other functionals' values weren't checked against measurements. Levels in wide-gap oxides and nitrides are probably less sure, since they move with the share of exact exchange. The large cell moved about 95% of r²SCAN's levels and bindings by 0.09 eV or less, though it tends to move a layered host's further. Searching 61 defects again, with three times the random moves, found a lower state in HSE06 for 5 of them, by 0.2 to 0.5 eV, and at 7 of 183 stable charges.", "definitions": "The two parts are nearest neighbours of their kinds of site, and an interstitial lies beside its partner or on an atom beside it. A binding energy is the separate parts' energy less the pair's, so it's positive where they attract. At a fixed charge the parts share it in the cheapest way that their counted states allow, which may leave a hole (h⁺) or an electron (e⁻) to the crystal. At a given Fermi level each has its own stable charge, and electrons come and go at that level. A neutral defect is the lowest of its neutral state and its charged ones with their carriers given to the crystal, at the band's edge or self-trapped. Each charge has the lowest sites, shape and spin that were found for it, so a level may join states on unlike sites. Levels are thermodynamic. Stable charges, structures and unlabelled values are HSE06's. A level at or just beyond an edge is of a localised state, and may lie inside the real gap, above all where HSE06's is too narrow. Another functional's values are for the same charges, from its own valence band, and may lie outside its own gap. They're left out where no such state was obtained in it, or its lowest isn't counted. A state isn't counted if a carrier has over 30% of its weight spread on the far half of the atoms, so shallow, hydrogen-like levels are missing, and such a donor or acceptor shows as charged across the gap. Nor is one in which the host breaks down at an extreme charge, by joining its anions with more holes than the parts bring or by further atoms leaving their sites, though most that have a milder charge's shape do count, as do most pairs with v_O at +2. Such states weren't searched in full. A state's energy is its cell's less the perfect cell's, with its electrons exchanged at the valence band's top and no reservoir for its atoms. Its nearest atoms are in Å from its middle. An atom's moment is the spin in its share of the cell, which can be a neighbour's dangling bond's. A small v is a vacancy.", "notes_with_values_in_HSE06_unless_they_name_another_method": ["Some of these results are doubtful; see the notes after them."], "band_gap_eV": {"HSE06": 3.74, "PBE0": 4.47, "r2SCAN": 2.52}, "binding_energies": {"at_fixed_charge": [{"reaction": "Al_Ge(0) + Ga_Ge(0) + h⁺ → Al_Ge–Ga_Ge(+1)", "binding_eV": {"HSE06": 0.28}}, {"reaction": "Al_Ge(0) + Ga_Ge(0) → Al_Ge–Ga_Ge(0)", "binding_eV": {"HSE06": 0.25, "PBE0": 0.26}}, {"reaction": "Al_Ge(0) + Ga_Ge(-1) → Al_Ge–Ga_Ge(-1)", "binding_eV": {"HSE06": 0.25, "PBE0": 0.25}}, {"reaction": "Al_Ge(-1) + Ga_Ge(-1) → Al_Ge–Ga_Ge(-2)", "binding_eV": {"HSE06": -0.36, "PBE0": -0.36, "r2SCAN": -0.36, "r2SCAN_in_the_large_cell": -0.36}}], "by_fermi_level_in_HSE06": [{"fermi_level": "the valence band's top", "reaction": "Al_Ge(0) + Ga_Ge(0) → Al_Ge–Ga_Ge(+1) + e⁻", "binding_eV": {"HSE06": 0.28}}, {"fermi_level": "mid-gap", "reaction": "Al_Ge(-1) + Ga_Ge(-1) → Al_Ge–Ga_Ge(-2)", "binding_eV": {"HSE06": -0.36}}, {"fermi_level": "the conduction band's bottom", "reaction": "Al_Ge(-1) + Ga_Ge(-1) → Al_Ge–Ga_Ge(-2)", "binding_eV": {"HSE06": -0.36}}], "between_neutral_defects_in_HSE06": {"binding_eV": {"HSE06": 0.25}, "with_their_carriers_in_the_crystal": []}, "further_apart_in_r2SCAN": {"charge": -2, "about": "Some pairings beyond nearest neighbours, on the nearest pair's kinds of site, each relaxed once at its spin, with no search. A negative energy means that it's bound more strongly.", "pairings": [{"sites_apart_Å": 4.41, "energy_above_the_nearest_pair_eV": {"r2SCAN": -0.14}}]}}, "stable_charges_in_HSE06": [1, 0, -1, -2], "charge_transition_levels": [{"transition": "(+1/0)", "above_valence_band_eV": {"HSE06": 0.02, "PBE0": 0.41}, "below_conduction_band_in_HSE06_eV": 3.71}, {"transition": "(0/-1)", "above_valence_band_eV": {"HSE06": 0.24, "PBE0": 0.63, "r2SCAN": -0.03, "r2SCAN_in_the_large_cell": 0.05}, "below_conduction_band_in_HSE06_eV": 3.5}, {"transition": "(-1/-2)", "above_valence_band_eV": {"HSE06": 0.84, "PBE0": 1.23, "r2SCAN": 0.3, "r2SCAN_in_the_large_cell": 0.31}, "below_conduction_band_in_HSE06_eV": 2.89}], "parts_alone": {"Al_Ge": {"stable_charges_in_HSE06": [0, -1], "charge_transition_levels": [{"transition": "(0/-1)", "above_valence_band_eV": {"HSE06": 0.24, "PBE0": 0.63}, "below_conduction_band_in_HSE06_eV": 3.5}]}, "Ga_Ge": {"stable_charges_in_HSE06": [0, -1], "charge_transition_levels": [{"transition": "(0/-1)", "above_valence_band_eV": {"HSE06": 0.23, "PBE0": 0.62}, "below_conduction_band_in_HSE06_eV": 3.51}]}}, "states": [{"method": "HSE06", "charge": 2, "stable_for_fermi_levels_eV": null, "net_spin_μB": 2, "structure": "One Al lies 0.31 Å from a 6-fold site of Ge, with 6 O at 1.75 to 1.95 Å. One Ga lies on a 6-fold site of Ge, with 6 O at 1.87 to 2.04 Å. Those two atoms are 3.08 Å apart. Of the host's other atoms, these have drawn together: O–O from 2.68 to 1.46 Å. Of the host's other atoms, these have drawn apart: O–Ge from 1.88 to 2.86 Å. Its largest moments, in μB, are 0.82 on O, 0.73 on O and 0.14 on O.", "energy_eV": {"HSE06": 4271.194}, "of_which_Kumagai_Oba_correction_eV": 0.329}, {"method": "HSE06", "charge": 1, "stable_for_fermi_levels_eV": [0.0, 0.02], "net_spin_μB": 1, "structure": "One Al lies on a 6-fold site of Ge, with 6 O at 1.75 to 1.95 Å. One Ga lies on a 6-fold site of Ge, with 6 O at 1.89 to 2.04 Å. Those two atoms are 3.12 Å apart. Of the host's other atoms, these have drawn together: O–O from 2.68 to 1.46 Å. Of the host's other atoms, these have drawn apart: O–Ge from 1.88 to 2.84 Å. Its largest moments, in μB, are 0.79 on O and 0.11 on O.", "energy_eV": {"HSE06": 4270.863}, "of_which_Kumagai_Oba_correction_eV": 0.045, "nearest_atoms": ["Al -0.08 -0.11 -1.55", "Ga 0.08 0.11 1.55", "O -1.36 -1.29 -1.39", "O 0.93 -0.74 -2.88", "O -0.81 0.95 -2.87", "O 0.80 1.36 -0.83", "O 0.91 -0.78 3.00", "O -0.83 0.99 2.98", "O -0.46 1.12 -0.13", "O 1.44 1.49 1.57", "O -1.33 -1.24 1.43", "O 0.91 -0.84 -0.04"], "next_state_found": {"method": "HSE06", "higher_by_eV": {"HSE06": 0.14}, "net_spin_μB": 3, "structure": "One Al lies on a 6-fold site of Ge, with 6 O at 1.82 to 1.98 Å. One Ga lies on a 6-fold site of Ge, with 6 O at 1.86 to 2.10 Å. Those two atoms are 3.69 Å apart. Its largest moments, in μB, are 0.87 on O, 0.84 on O and 0.83 on O."}}, {"method": "HSE06", "charge": 0, "stable_for_fermi_levels_eV": [0.02, 0.24], "net_spin_μB": 2, "structure": "One Al lies on a 6-fold site of Ge, with 6 O at 1.84 to 2.00 Å. One Ga lies on a 6-fold site of Ge, with 6 O at 1.87 to 2.06 Å. Those two atoms are 3.70 Å apart. Its largest moments, in μB, are 0.85 on O and 0.83 on O.", "energy_eV": {"HSE06": 4270.887}, "of_which_Kumagai_Oba_correction_eV": 0, "nearest_atoms": ["Al -1.21 -1.21 -0.72", "Ga 1.21 1.21 0.72", "O -2.51 -2.51 -0.70", "O 1.97 1.97 -0.81", "O -1.98 -0.27 -2.14", "O -0.27 -1.98 -2.14", "O 1.97 1.97 2.25", "O -1.96 -0.26 0.73", "O -0.26 -1.96 0.73", "O 2.43 -0.30 0.73", "O -0.30 2.43 0.73", "O 0.20 0.20 -0.78", "O 0.21 0.21 2.22"], "next_state_found": {"method": "HSE06", "higher_by_eV": {"HSE06": 0.11}, "net_spin_μB": 2, "structure": "One Al lies on a 6-fold site of Ge, with 6 O at 1.82 to 1.99 Å. One Ga lies on a 6-fold site of Ge, with 6 O at 1.88 to 2.06 Å. Those two atoms are 3.67 Å apart. Its largest moments, in μB, are 0.85 on O and 0.82 on O."}}, {"method": "HSE06", "charge": -1, "stable_for_fermi_levels_eV": [0.24, 0.84], "net_spin_μB": 1, "structure": "One Al lies on a 6-fold site of Ge, with 6 O at 1.84 to 1.98 Å. One Ga lies on a 6-fold site of Ge, with 6 O at 1.89 to 2.05 Å. Those two atoms are 3.63 Å apart. Its largest moments, in μB, are 0.83 on O.", "energy_eV": {"HSE06": 4271.127}, "of_which_Kumagai_Oba_correction_eV": 0.22, "nearest_atoms": ["Al -1.17 -1.17 -0.74", "Ga 1.17 1.17 0.74", "O -2.47 -2.47 -0.74", "O -1.93 -0.22 0.69", "O -0.22 -1.93 0.69", "O -1.94 -0.23 -2.17", "O -0.23 -1.94 -2.17", "O 2.01 2.01 2.22", "O 1.99 1.99 -0.80", "O 0.26 0.26 2.18", "O 2.49 -0.27 0.68", "O -0.27 2.49 0.68", "O 0.23 0.23 -0.81"], "next_state_found": {"method": "HSE06", "higher_by_eV": {"HSE06": 0.07}, "net_spin_μB": 1, "structure": "One Al lies on a 6-fold site of Ge, with 6 O at 1.83 to 1.95 Å. One Ga lies on a 6-fold site of Ge, with 6 O at 1.89 to 2.06 Å. Those two atoms are 2.94 Å apart. Its largest moments, in μB, are 0.85 on O."}}, {"method": "HSE06", "charge": -2, "stable_for_fermi_levels_eV": [0.84, 3.74], "net_spin_μB": 0, "structure": "One Al lies on a 6-fold site of Ge, with 6 O at 1.87 to 1.96 Å. One Ga lies on a 6-fold site of Ge, with 6 O at 1.91 to 1.97 Å. Those two atoms are 3.38 Å apart.", "energy_eV": {"HSE06": 4271.972}, "of_which_Kumagai_Oba_correction_eV": 0.718, "nearest_atoms": ["Al -1.08 -1.08 -0.71", "Ga 1.08 1.08 0.71", "O 0.24 0.24 -0.77", "O -1.98 -0.26 -2.16", "O -0.26 -1.98 -2.16", "O -1.96 -0.25 0.74", "O -0.25 -1.96 0.74", "O 0.23 0.23 2.22", "O 1.99 1.99 -0.76", "O 1.97 1.97 2.21", "O -2.47 -2.47 -0.70", "O -0.29 2.50 0.73", "O 2.50 -0.29 0.73"], "next_state_found": {"method": "HSE06", "higher_by_eV": {"HSE06": 0.13}, "net_spin_μB": 0, "structure": "One Al lies on a 6-fold site of Ge, with 6 O at 1.85 to 1.94 Å. One Ga lies on a 6-fold site of Ge, with 6 O at 1.91 to 1.97 Å. Those two atoms are 2.81 Å apart."}}], "search": {"charges_tried": [-4, -3, -2, -1, 0, 1, 2], "r2SCAN_relaxations_in_the_small_cell": 318, "r2SCAN_relaxations_in_the_main_cell": 27, "HSE06_relaxations": 32}, "host_crystal": {"lattice": "relaxed in r²SCAN", "primitive_cell_Å": ["0.0000 0.0000 2.8698", "4.4105 0.0000 0.0000", "0.0000 4.4105 0.0000"], "atoms_Å": ["Ge 0.0000 0.0000 0.0000", "Ge 2.2052 2.2052 1.4349", "O 1.3496 1.3496 0.0000", "O 3.0609 3.0609 0.0000", "O 0.8556 3.5549 1.4349", "O 3.5549 0.8556 1.4349"], "static_permittivity_in_r2SCAN_xx_yy_zz": [14.1, 14.1, 10.4], "supercells": {"small": {"atoms": 84, "nearest_image_Å": 9.7}, "main": {"atoms": 144, "nearest_image_Å": 12.3, "matrix": [[3, 0, 2], [-3, 2, 0], [-3, 0, 2]], "k_point": [0.23, -0.23, 0.25]}, "large": {"atoms": 360, "nearest_image_Å": 16.4}}}, "notes_on_the_results": {"notes_with_values_in_HSE06_unless_they_name_another_method": ["Al_Ge–Ga_Ge(+1) has more bonds between the host's anions than at -2, so its further holes may be held by the rearranged host as much as by the defect."]}, "run_times": ["search of many r²SCAN relaxations, four at a time, in the small cell, 9 runs (84 atoms): 679 to 1,716 s each on 16 vCPUs (AMD EPYC).", "r²SCAN relaxation, in the main cell, 29 runs: 34 to 357 s each on 8 vCPUs (AMD EPYC, Intel Xeon).", "HSE06 band edges, in the primitive cell (6 atoms): 9 s on 32 vCPUs (AMD EPYC).", "r²SCAN band edges, in the primitive cell, 2 runs (6 atoms): 5 to 11 s each on 32 vCPUs (AMD EPYC).", "HSE06 relaxation, in the main cell, 33 runs: 5 to 22 s each on one H100.", "r²SCAN relaxation, in the large cell, 5 runs: 5 to 13 s each on one H100.", "PBE0 relaxation, in the main cell, 5 runs: 5 to 10 s each on one H100.", "PBE0 band edges, in the primitive cell (6 atoms): 12 s on 32 vCPUs (AMD EPYC)."]}